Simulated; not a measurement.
{"formula": "La(SeO4)F", "space_group": "C2/m", "property": "lattice thermal conductivity", "of": {"temperature_K": 300}, "method": {"name": "the phonons' Boltzmann equation with three-phonon, four-phonon and isotope scattering, and wave-like tunnelling between branches, on forces from r²SCAN", "program": "The DFT code, phono3py 4.13 and FourPhonon 1.3, with our own scripts for the force constants", "known_error": "In our tests near 300 K, some in PBEsol, crystals that were too anharmonic for this method or had imaginary modes came out at 0.3 to 4 times the measured value."}, "notes": ["The crystal is taken as perfectly ordered, and any mixing of its elements on one kind of site, as in a solid solution, would usually lower the conductivity, and greatly if their masses differ widely.", "An element's sites are numbered in the order in which the structure lists them.", "Wavevectors q are in the reciprocal axes of the conventional cell.", "The remaining notes are on the crystal's structure and ground state.", "The gap in r²SCAN is typically 20 to 30% too narrow, by our tests."], "caution": "Some of these results are doubtful; see the notes after them.", "values": {"conductivity_W_per_m_K": null}, "structure": {"cell": {"a": 9.522, "b": 7.518, "c": 6.933, "beta": 105.54}, "sites": [["La", "4i", 0.2081, 0, 0.1304], ["Se", "4i", 0.3503, 0, 0.726], ["O", "4i", 0.2475, 0, 0.4979], ["O", "4i", 0.4774, 0, 0.2639], ["O", "8j", 0.1898, 0.3291, 0.1462], ["F", "4i", 0.0257, 0, 0.827]], "relaxed_in": "r²SCAN", "starting_structure": "a calculated one from the Alexandria database"}, "ground_state": {"method": "r²SCAN", "program": "dft", "energy_above_hull_meV_per_atom": 17, "magnetic_order": "none"}, "notes_on_the_results": {"notes": ["The conductivity isn't settled, since the calculation gives its phonons a mean width of 12.4% of their frequencies, which is too wide for the method, whose limit is 8%. That width may be the method's error, since the crystal has stiff bonds, with phonons up to 990 cm⁻¹, and where such bonds swing, as in a molecular ion, this method can overstate four-phonon scattering. Without four-phonon scattering, whose calculated rates are unsure once they are so high, the mean width would be 3.2%. The fitted force constants give no imaginary phonon.", "The solution itself came to 0.85 W/(m K), as a mean over directions. That and the figures below may be far off, and count as no values. In our tests, crystals that were too anharmonic mostly came out at 0.4 to 0.9 times their measured conductivities, but CuI at 4 times. The force constants were fitted to the forces in 100 randomly displaced supercells, with Born charges found by perturbation theory with r²SCAN.", "By direction, the solution came to 0.96 W/(m K) along a, 0.67 along b and 0.90 along c, and its principal values are 0.67, 0.88 and 1.00. The lowest lies along b.", "The heat capacity is 1.87 MJ/(m³ K). In displacements as large as classical thermal motion's, the cubic forces are 16% of the harmonic ones. The strongest bonds set that figure, which says little of a loosely held atom. Over all the modes, most of which carry little heat, the phonons' widths are on average 12.4% of their frequencies, and would be 3.2% without four-phonon scattering. Four-phonon collisions make 49% of the scattering of those that carry the heat.", "Half of the heat is carried by phonons below 61 cm⁻¹, and nine tenths below 396, in a spectrum that reaches 990 and whose widest gap runs from 494 to 791. Half is carried by free paths of over 2.6 nm, in modes that hold 2.1% of the heat capacity. Half is carried by phonons that are faster than 2.2 km/s, and half by those that live longer than 1.1 ps. These medians follow whichever modes still carry the heat, so more scattering can raise them.", "By frequency, in steps of 50 cm⁻¹ from zero, the shares of the heat are 41, 27, 9, 5, 1, 1, 4, 3, 3 and 2%, with 4% above 500. By branch, counted from the lowest at each wavevector, the first 6 carry 13, 29, 9, 9, 3 and 3%, and the other 36 together 34%.", "These are the 8 modes with the largest shares of the heat on this mesh of 630 wavevectors, each with its number of equivalent wavevectors, its frequency, speed and lifetime, and their joint share: branch 2 at q = (1/5, 0, 0), ×2, 17 cm⁻¹, 2.3 km/s, 35 ps, 4.0%; branch 2 at q = (0, 1/7, 1/9), ×4, 28 cm⁻¹, 4.0 km/s, 5.9 ps, 3.0%; branch 2 at q = (0, 0, 1/9), ×2, 12 cm⁻¹, 2.3 km/s, 35 ps, 3.0%; branch 2 at q = (0, 1/7, 0), ×2, 10 cm⁻¹, 1.6 km/s, 44 ps, 2.3%; branch 2 at q = (1/5, 0, −1/9), ×2, 22 cm⁻¹, 2.8 km/s, 9.0 ps, 1.4%; branch 2 at q = (1/5, 1/7, 0), ×4, 33 cm⁻¹, 3.2 km/s, 3.6 ps, 1.3%; branch 2 at q = (1/5, 1/7, 1/9), ×4, 36 cm⁻¹, 4.2 km/s, 2.3 ps, 1.1%; branch 1 at q = (0, 1/7, 2/9), ×4, 25 cm⁻¹, 2.1 km/s, 9.4 ps, 1.0%. The modes nearest Γ also stand for the longer waves that the mesh misses, so their shares, and those of the lowest frequencies, depend on the mesh. The four-phonon rates are sampled at random, so the lifetime and share of a mode that is scattered mostly that way can be far off.", "It would be 152% higher without four-phonon scattering, the same with one isotope of each element, and the same by relaxation times, which treat every collision as resisting the flow. The rise without four-phonon scattering is more than those collisions' share suggests, partly since it rests on modes with little other scattering, which are sampled coarsely. Tunnelling between modes gives 39% of it, or 0.33 W/(m K), which is left out of the shares of the heat above. Our own correction for the longest sound waves, which phono3py's mesh samples poorly, gives 5% of the conductivity. In grains of 100 nm, whose walls scatter every phonon, it is 0.80 W/(m K), or 94% as much. That includes 0.33 W/(m K) of tunnelling, which was calculated again with the walls' scattering added to the modes' widths. Of the heat in those grains, tunnelling aside, half is carried below 67 cm⁻¹ and nine tenths below 400, and the lowest three branches carry 47%. With tunnelling, the conductivity within such a grain is 0.91 W/(m K) along a, 0.64 along b and 0.85 along c. Tunnelling isn't calculated again for the mean values without four-phonon scattering and with one isotope of each element, but is held at 0.33 W/(m K).", "By the fitted force constants, the lowest optical mode at Γ is 48 cm⁻¹, moving the atoms mostly along b, with 82% of its kinetic energy on F and 17% on O; and the lowest mode of the waves that double the cell, at q = (0, 0, 1/2), is 22 cm⁻¹, moving the atoms mostly along b, with 44% of its kinetic energy on La, 28% on Se and 22% on O (11% on O3). Under 40 cm⁻¹ the fit can be off by tens of cm⁻¹, and can hide a weak instability. A mode can be low because its atoms are heavy, so these shares needn't show which atom is held most loosely.", "At 300 K its phonons are strongly damped. Heat then also shifts their frequencies, which is left out, and can change the value by a third or more. The widths and the four-phonon share may be too high, and the conductivity too low, since the crystal has stiff bonds, with phonons up to 990 cm⁻¹, and where such bonds swing, as in a molecular ion, this method can overstate four-phonon scattering.", "A separate calculation of its harmonic spectrum, by frozen waves, found no imaginary mode at its own wavevectors."]}, "run_times": {"this_property": ["Drawing of randomly displaced supercells: 2 s on 4 vCPUs (AMD EPYC).", "r²SCAN single point, 56 runs: from 8 s (70 atoms, 4 k-points) to 19 s (70 atoms, 9 k-points) on 16 vCPUs (AMD EPYC), summing to 9.9 min.", "r²SCAN single point, 48 runs: from 14 s (56 atoms, 2 k-points) to 25 s (42 atoms, 2×2×2 k-mesh) on 4 vCPUs (AMD EPYC), summing to 16 min.", "r²SCAN DFPT permittivity and Born charges with their ground state (14 atoms, 45 k-points, further k-points of its own for the field's response): 18 s on 16 vCPUs (Intel Xeon).", "phono3py and FourPhonon, phonon Boltzmann transport with three-phonon scattering and randomly sampled four-phonon processes, after a fit of force constants to given forces (14 atoms, 630 three-phonon q-points): 5.2 min on 16 vCPUs (AMD EPYC).", "Together these used 5.2 vCPU-hours."]}}